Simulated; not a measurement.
{"formula": "FeNi8", "space_group": "I4/mmm", "property": "dilute substitutional solute", "of": {"solute": "Mn"}, "method": {"name": "r²SCAN supercell, relaxed in a fixed cell and corrected for its strain", "program": "dft", "known_error": "In pure non-magnetic metals, plain r²SCAN missed 22 measured heats of solution by 0.13 eV on average and up to 0.5, 32 changes of volume by 0.6 Å³ and up to 3.8, with transition metals' the worst, and 18 bindings with a vacancy by 0.07 eV and up to 0.2, and all three heats at saturation were 0.3 to 0.7 eV too high; no compound was checked; no magnet was checked in this functional."}, "notes": ["One atom of Mn took the place of one of Fe or Ni in a ferromagnetic supercell of 72 atoms that repeats every 10.2 Å, and the atoms were relaxed in the fixed cell. Each of three unlike sites was calculated.", "An element's sites are numbered in the order in which the structure lists them.", "The remaining notes are on the crystal's structure and ground state.", "r²SCAN can give a metal moments that are too large, or that the real one lacks, and can choose the wrong order."], "structure": {"cell": {"a": 7.401, "c": 3.489}, "sites": [["Fe", "2a", 0, 0, 0], ["Ni", "8h", 0.3339, 0.3339, 0], ["Ni", "8i", 0.3333, 0, 0]], "relaxed_in": "r²SCAN", "starting_structure": "a calculated one from the Alexandria database"}, "values": {"replaces": "Fe", "heat_of_solution_from_its_element_eV": -0.75, "chemical_potential_of_the_replaced_atom_for_that_heat_from_its_element_eV": -0.54, "heat_of_solution_at_saturation_eV": 0.14, "change_of_volume_Å3_per_solute_atom": 1.3, "solute_moment_μB": 3.4}, "ground_state": {"method": "r²SCAN", "program": "dft", "energy_above_hull_meV_per_atom": 0, "magnetic_order": "ferromagnetic"}, "notes_on_the_results": {"notes": ["Its heat of solution on Fe is −0.75 eV, counted from antiferromagnetic δ-Mn (space group Im-3m, lower in r²SCAN than its usual form), so dissolving it gives off heat. That is for the growth of the host that favours the solute most, with a chemical potential, counted from the element at 0 K, of −0.54 eV for Fe, in equilibrium with elemental Ni. The heat would be −0.31 eV on Ni1 and −0.28 eV on Ni2, in the growth that favours each. So those differences needn't be site preferences. The Mn prefers the site of Fe to that of Ni1 by 0.44 eV where the host is grown poorest in Fe, and the site of Fe to that of Ni1 by 0.40 eV where it is poorest in Ni. At saturation the heat on Fe is 0.14 eV, with chemical potentials, counted from the elements at 0 K, of −0.88 eV for Mn and −0.54 eV for Fe, in equilibrium with elemental Ni and solid MnFe₂Ni₉ from Alexandria. That heat depends on how stable solid MnFe₂Ni₉ really is, for which only a predicted structure was used. The higher the heat at saturation, the less dissolves.", "With the Mn on Fe, relaxing moves the nearest atoms: 12 Ni by 0.02 Å outwards. The Mn stays on the site, and as nearest neighbours has 12 Ni at 2.48 Å. By the cell's stress and the host's bulk modulus, each atom of Mn would swell the crystal by 1.3 Å³, or 12% of a mean atom's volume. The Mn has a moment of 3.44 μB, along the host's. It changes the crystal's net moment by +0.24 μB.", "On Ni1 the Mn would change the volume by +3.1 Å³, has a moment of 3.46 μB along the host's, and has 10 Ni at 2.45 to 2.51 Å and 2 Fe at 2.59 Å. On Ni2 it would change the volume by +3.0 Å³, has a moment of 3.46 μB along the host's, and has 11 Ni at 2.45 to 2.50 Å and 1 Fe at 2.59 Å.", "No site between the atoms was calculated. Each cell was relaxed again after the Mn had been pushed 0.3 Å off its place, so that no symmetry could hold it. That gained no more than 0.02 eV. A lower form may still have been missed. Zero-point motion and the entropy of vibrations are left out."]}, "run_times": {"this_property": ["Choice of a supercell: 3 s on 16 vCPUs (AMD EPYC).", "r²SCAN single point (9 atoms, 1,536 k-points, spin-polarised): 30 s on 4 vCPUs (AMD EPYC 9R45).", "r²SCAN single point, 11 runs (spin-polarised): from 20 s (9 atoms, 1,536 k-points) to 14 min (72 atoms, 192 k-points) on 16 vCPUs, summing to 39 min.", "r²SCAN relaxation in a fixed cell, 9 runs (72 atoms, 3×3×3 k-mesh, spin-polarised): from 90 s (4 steps) to 7.5 min (5 steps) on 16 vCPUs (Intel Xeon), summing to 41 min.", "Together these used 21 vCPU-hours.", "Its runs, timed or not, include those on the perfect crystal, but not any shared ones behind its elements' energies and its competing phases."]}}